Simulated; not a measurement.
{"formula": "Rh4CuZn5", "space_group": "P4/mmm", "property": "electric field gradients and quadrupole couplings", "method": {"name": "r²SCAN", "program": "dft", "known_error": "In our tests on 74 crystals, 83 quadrupole couplings of various elements lay typically 10% from the measured ones, and within 25% four times in five, though small ones can be far off."}, "notes": ["The gradients are for atoms at rest. Vzz is the tensor's principal value of largest size. A coupling is the size of eQVzz/h, for the isotope's tabulated quadrupole moment Q (Stone, IAEA, INDC(NDS)-0833, 2021). A site's number counts its element's sites in the structure's order."], "values": {"sites": {"Rh1": {"Vzz_1e21_V_per_m2": 1.02, "asymmetry": 0.0}, "Rh2": {"Vzz_1e21_V_per_m2": null}, "Cu": {"Vzz_1e21_V_per_m2": -4.11, "asymmetry": 0.0, "Vzz_axis": "along c (towards a neighbouring Rh)", "isotope": "63Cu", "quadrupole_coupling_size_MHz": 21.9, "highest_NQR_line_MHz": 10.9}, "Zn1": {"Vzz_1e21_V_per_m2": 0.1, "asymmetry": 0.0, "isotope": "67Zn", "quadrupole_coupling_size_MHz": 0.302, "highest_NQR_line_MHz": 0.091}, "Zn2": {"Vzz_1e21_V_per_m2": 1.25, "asymmetry": 0.0, "isotope": "67Zn", "quadrupole_coupling_size_MHz": 3.68, "highest_NQR_line_MHz": 1.1}, "Zn3": {"Vzz_1e21_V_per_m2": -0.05, "asymmetry": 0.0, "isotope": "67Zn", "quadrupole_coupling_size_MHz": 0.137, "highest_NQR_line_MHz": 0.041}}}, "structure": {"cell": {"a": 3.005, "c": 14.554}, "sites": [["Rh", "2g", 0, 0, 0.1938], ["Rh", "2g", 0, 0, 0.3987], ["Cu", "1a", 0, 0, 0], ["Zn", "1d", 0.5, 0.5, 0.5], ["Zn", "2h", 0.5, 0.5, 0.0973], ["Zn", "2h", 0.5, 0.5, 0.2976]], "relaxed_in": "r²SCAN", "starting_structure": "a calculated one from the Alexandria database"}, "ground_state": {"method": "r²SCAN", "program": "dft", "energy_above_hull_meV_per_atom": 29, "magnetic_order": "none"}, "notes_on_the_results": {"notes": ["In 10²¹ V/m², Vzz comes out as −0.11 (asymmetry 0.00) at Rh2. That isn't given as a value, since it changes much with the k-points.", "By Löwdin's projections, Cu's d orbitals hold 9.82 electrons, and dxy + dx²−y² − (dxz + dyz)/2 − dz² is 0.00, with z along the axis of Vzz. These counts move charge from anions to cations, so they compare only between sites with like neighbours, and to about 0.03 electron. A positive imbalance makes Vzz more positive, but uneven p orbitals, which aren't counted, often outweigh it.", "At Rh1, Zn1, Zn2 and Zn3, a coarser mesh of k-points may change the gradient by up to a quarter, or by 0.04 × 10²¹ V/m² where it is small."]}, "run_times": {"this_property": ["r²SCAN single point with electric field gradients (10 atoms, 2,888 k-points): 22 s on 16 vCPUs (AMD EPYC).", "r²SCAN single point with electric field gradients (10 atoms, 1,350 k-points): 37 s on 4 vCPUs (AMD EPYC).", "r²SCAN single point (10 atoms, 676 k-points): 33 s on 4 vCPUs (AMD EPYC).", "Together these used 11 vCPU-minutes."]}}